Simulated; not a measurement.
{"formula": "Li2YbVF8", "space_group": "I-4", "property": "effective masses", "method": {"name": "r²SCAN+U without spin–orbit coupling or phonons, as the bare bands' conductivity masses, averaged over each edge's carriers at 300 K", "program": "The DFT code and BoltzTraP2 26.3.1"}, "notes": ["A carrier's mass is the harmonic mean over directions.", "The distance to the next band is the least at one k-point, among the states within 0.1 eV of the edge.", "A density-of-states mass is that of one band with both spins which would hold as many carriers.", "The moments are held in their order, which a real crystal may have lost at 300 K. Another order, even of nearly the same energy, can halve or double a heavy mass.", "Values are capped at 50 mₑ. A heavier mass is only rough, and the interpolation's noise can make it far too light.", "These masses can depend strongly on the U, and with the same U two codes differed by a quarter in one of our tests. Real carriers in such a crystal may hop as small polarons, which are left out.", "Coordinates of k are in the reciprocal axes of the conventional cell.", "The remaining notes are on the crystal's structure and ground state.", "r²SCAN binds trivalent Yb too weakly, by about 0.6 eV for each Yb atom beyond its usual error, and divalent YbCl₂ by 0.4, in our tests against measurement. It also puts Yb's filled 4f levels too high, which narrows the gap of a compound of divalent Yb or closes it.", "Beside the open 4f shell of trivalent Ce, Eu or Yb, the gap in r²SCAN+U usually opens at the 4f levels, and was 4 to 8 times too narrow in our tests on five oxides.", "With spin–orbit coupling a gap in r²SCAN+U is usually too narrow, so it needn't be nearer the real one than the gap without.", "r²SCAN+U can choose the wrong magnetic order, or give one to a crystal that really has none."], "caution": "Some of these results are doubtful; see the notes after them.", "values": {"electron_mass_mₑ": "over 50", "electron_masses_by_direction_mₑ": {"in the ab plane": "over 50", "along c": "over 50"}, "electron_density_of_states_mass_mₑ": 32, "effective_density_of_conduction_states_at_300_K_per_cm3": 4.5e+21, "conduction_bottom_at": "zone-boundary point k = (0, 0, 1)", "distance_to_the_next_conduction_band_of_its_spin_eV": 2.43, "distance_to_the_conduction_bottom_of_the_other_spin_eV": 3.48, "hole_mass_mₑ": 21, "hole_masses_by_direction_mₑ": {"in the ab plane": 15, "along c": "over 50"}, "hole_density_of_states_mass_mₑ": 9.9, "effective_density_of_valence_states_at_300_K_per_cm3": 7.9e+20, "valence_top_at": "Γ", "distance_to_the_next_valence_band_of_its_spin_eV": 0.36, "distance_to_the_valence_top_of_the_other_spin_eV": 1.84}, "structure": {"cell": {"a": 4.992, "c": 10.191}, "sites": [["Li", "2a", 0, 0, 0], ["Li", "2c", 0, 0.5, 0.25], ["Yb", "2b", 0, 0, 0.5], ["V", "2d", 0, 0.5, 0.75], ["F", "8g", 0.1732, 0.2744, 0.9069], ["F", "8g", 0.198, 0.7812, 0.3329]], "relaxed_in": "r²SCAN+U (U = 1 eV on V)", "starting_structure": "a calculated one from the Alexandria database"}, "ground_state": {"method": "r²SCAN+U", "program": "dft", "energy_above_hull_meV_per_atom": 49, "magnetic_order": "ferrimagnetic"}, "notes_on_the_results": {"notes": ["Spin–orbit coupling, which is left out, takes much of r²SCAN+U's gap, so the real masses may be far from these, and even several times lighter.", "Electrons, whose edge lies at the zone-boundary point k = (0, 0, 1): 270 mₑ in the ab plane and 150 along c, with a harmonic mean of 210. Their density-of-states mass, that of one band with both spins which would hold as many carriers as all their valleys do, is 32.0 mₑ. At the edge's own wavevector, the next band of its spin lies 2.54 eV higher. Among the states within 0.1 eV of the edge, that vertical distance falls to about 2.43 eV. The other spin's edge lies about 3.48 eV higher.", "Holes, whose edge lies at Γ: 15.3 mₑ in the ab plane and 110 along c, with a harmonic mean of 21.5. Their density-of-states mass, that of one band with both spins which would hold as many carriers as all their valleys do, is 9.93 mₑ. At the edge's own wavevector, the next band of its spin lies 0.50 eV lower. Among the states within 0.1 eV of the edge, that vertical distance falls to about 0.36 eV. The other spin's edge lies about 1.84 eV lower.", "The gap of these bands, 0.49 eV, is well under HSE06's, 4.19, but HSE06 can overstate the gaps of such compounds, so either may be the nearer.", "The real crystal may be a metal, without these band edges."], "on_the_method": {"known_error": "We have no test on magnets or on bands as narrow as its electrons' and holes', whose masses depend strongly on the functional and the U, and whose real carriers often hop as small polarons."}}, "run_times": {"this_property": ["r²SCAN+U single point with band energies, 4 runs (12 atoms, 288 k-points, spin-polarised): from 1.7 min (bands at 67 k-points) to 3.0 min (bands at 320 k-points) on 16 vCPUs (Intel Xeon), summing to 9.0 min.", "BoltzTraP2, band interpolation and Boltzmann transport (12 atoms, 3 bands, 67 irreducible k-points): 4 s on 4 vCPUs (Intel Xeon).", "Together these used 2.4 vCPU-hours."]}}